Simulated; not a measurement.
{"formula": "RbEu2I5", "space_group": "P2_1/c", "property": "relaxed structure and formation energy", "method": {"name": "r²SCAN+rVV10", "program": "our DFT code"}, "notes": ["A learned potential took the relaxation's first steps, and DFT finished it. No distortion of lower symmetry was looked for, except any that an order of spins or orbitals brings, so the crystal may be unstable against one.", "The values with spin–orbit coupling rest on a further run, with no atom moved and the spins started along c. All the others leave it out. In our tests on six compounds, our DFT code and VASP differed by 0.01 eV per atom on average in the coupling's effect on the formation energy.", "The hull is built from a list of measured and predicted phases of these elements, in the same method. Most of those were relaxed by a learned potential and then loosely by DFT, which in a few left the potential's cell as it was.", "A label such as Eu1 counts that element's sites, in the structure's order.", "The formation energy is relative to bcc Rb, distorted bcc Eu (antiferromagnetic in r²SCAN+rVV10) and solid I₂.", "Our list of phases has no other structure of this formula, so none was compared.", "r²SCAN can make the volume of a compound of divalent Eu 5% too small.", "With spin–orbit coupling a gap in r²SCAN+rVV10 is usually too narrow, so it needn't be nearer the real one than the gap without.", "r²SCAN+rVV10 can choose the wrong magnetic order, or give one to a crystal that really has none."], "caution": "Some of these results are doubtful; see the notes after them.", "structure": {"cell": {"a": 9.98, "b": 8.929, "c": 14.092, "beta": 90.26}, "sites": [["Rb", "4e", 0.0067, 0.0557, 0.332], ["Eu", "4e", 0.2516, 0.5763, 0.4933], ["Eu", "4e", 0.4977, 0.5295, 0.1801], ["I", "4e", 0.0405, 0.1781, 0.0803], ["I", "4e", 0.2699, 0.6868, 0.7184], ["I", "4e", 0.2804, 0.1617, 0.8155], ["I", "4e", 0.2845, 0.5417, 0.9979], ["I", "4e", 0.4573, 0.1639, 0.0969]], "relaxed_in": "r²SCAN+rVV10", "before_relaxation": {"source": "a calculated one from the Materials Project", "space_group": "P2_1/c", "cell": {"a": 10.096, "b": 9.04, "c": 14.332, "beta": 90.26}, "sites": [["Rb", "4e", 0.0072, 0.0529, 0.3314], ["Eu", "4e", 0.2533, 0.574, 0.4939], ["Eu", "4e", 0.4971, 0.5266, 0.1803], ["I", "4e", 0.0376, 0.1752, 0.081], ["I", "4e", 0.273, 0.6881, 0.7169], ["I", "4e", 0.283, 0.1634, 0.8171], ["I", "4e", 0.2875, 0.5447, 0.9975], ["I", "4e", 0.4578, 0.1624, 0.0987]]}}, "values": {"formation_energy_eV_per_atom": -1.847, "energy_above_hull_meV_per_atom": 0, "cohesive_energy_eV_per_atom": 3.46, "band_gap_eV": 1.43, "gap_is_direct": true, "least_direct_gap_eV": 1.43, "density_g_per_cm3": 5.42, "volume_Å3_per_atom": 39.24, "magnetic_order": "ferromagnetic", "kind_of_order_is_decided_in_this_method": false, "net_moment_μB_per_formula_unit": 14.0, "formation_energy_with_spin_orbit_eV_per_atom": -1.825, "band_gap_with_spin_orbit_eV": 1.12, "dimensions_of_bonding": 3, "is_polar": false, "nearest_neighbours_Å": {"Eu–I": 3.22, "Rb–I": 3.62}, "neighbours": {"Rb": "9 I at 3.62 to 4.24 Å", "Eu1": "7 I at 3.22 to 3.43 Å", "Eu2": "8 I at 3.33 to 3.54 Å", "I1": "2 Eu at 3.22 and 3.34 Å and 3 Rb (1 at 3.62, 1 at 3.73 and 1 at 4.24 Å)", "I2 and I4": "3 Eu at 3.33 to 3.45 Å and 2 Rb at 3.66 to 3.78 Å", "I3": "3 Eu (1 at 3.30, 1 at 3.36 and 1 at 3.54 Å) and 2 Rb at 3.73 and 4.03 Å", "I5": "4 Eu at 3.27 to 3.49 Å"}, "lowest_mixture_of_other_formulas": [{"formula": "RbEuI3", "space_group": "Cmcm", "share_of_atoms": 0.625, "formation_energy_eV_per_atom": -1.819, "structure_is_by_analogy": true}, {"formula": "EuI2", "space_group": "Pnma", "share_of_atoms": 0.375, "formation_energy_eV_per_atom": -1.856, "structure_is_from": "the Materials Project"}], "energy_above_that_mixture_meV_per_atom": -14}, "notes_on_the_results": {"notes": ["Through its 7 I, Eu1 shares edges with 6 Eu, and corners with 2 Eu. Through its 8 I, Eu2 shares faces with 2 Eu, edges with 5 Eu, and corners with 2 Eu. That count leaves out Rb.", "The relaxed crystal is itself among the listed phases, one from the Materials Project, and the Materials Project or the COD lists a sample in its space group.", "The magnetic order is undecided, since the lowest states are too close to rank with confidence.", "The gap depends on the order: in r²SCAN+rVV10 and on the same k-points, another state, with opposed spins and no net moment, has a gap that is 0.05 eV wider.", "The band gap is direct, at Γ. Both edges of the gap belong to the majority spin. The valence bands are as high at the zone-boundary point k = (0, 0.5, 0.5), to within 0.01 eV. r²SCAN puts europium's filled 4f states too high, so the real gap may be much wider than r²SCAN's. Here k is in the reciprocal axes of the conventional cell.", "Its band edges weren't searched for again with spin–orbit coupling, so its gap with that may be too wide."], "on_the_method": {"known_error": "On compounds with a large volume per atom in our tests, it missed measured formation enthalpies by 0.06 eV per atom and volumes by 1.7% on average. Its competing phases and elements may have used any of our builds. Put on one zero, their energies agreed within 0.13 meV per atom in nine of ten, but about one magnetic run in fifty ended in another state."}}, "run_times": {"relaxation_and_ground_state": ["The learned potential PET-OMat, first guess at the structure, which DFT may not use (32 atoms): 7 s on 4 vCPUs (Intel Xeon).", "Our DFT code, r²SCAN+rVV10 single point, 36 runs (spin-polarised): from 38 s to 5.7 min (both of those: 32 atoms, 8 k-points, light settings) on 4 vCPUs, summing to 62 min.", "Our DFT code, r²SCAN+rVV10 single point, 12 runs (spin-polarised, light settings): from 16 s (32 atoms, 8 k-points) to 51 s (64 atoms, 9 k-points) on 16 vCPUs, summing to 6.1 min.", "Our DFT code, r²SCAN+rVV10 single point, 3 runs (32 atoms, 8 k-points, spin-polarised, light settings): 4 s each on one H100 GPU, summing to 12 s.", "Our DFT code, r²SCAN+rVV10 relaxation (32 atoms, 8 k-points, spin-polarised, 6 steps): 3.6 min on 4 vCPUs (Intel Xeon 6975P-C).", "Our DFT code, r²SCAN+rVV10 relaxation, 4 runs (spin-polarised, 2 steps): from 65 s to 2.6 min (both of those: 32 atoms, 36 k-points) on 16 vCPUs (AMD EPYC), summing to 7.5 min.", "Our DFT code, r²SCAN+rVV10 single point with band energies (32 atoms, 36 k-points, bands at 32 k-points, spin-polarised): 94 s on 16 vCPUs (Intel Xeon 6975P-C).", "Our DFT code, r²SCAN+rVV10 single point with band energies (32 atoms, 36 k-points, bands at 10 k-points, spin-polarised): 5 s on one H100 GPU.", "Our DFT code, r²SCAN+rVV10 single point with band energies (32 atoms, 8 k-points, bands at 13 k-points, spin-polarised): 96 s on 4 vCPUs (Intel Xeon 6975P-C).", "Our DFT code, r²SCAN+rVV10+SOC single point with band energies (32 atoms, 8 k-points, bands at 13 k-points): 2.8 min on 16 vCPUs (AMD EPYC).", "Together these used 9.3 vCPU-hours and 17 s of an H100."]}}